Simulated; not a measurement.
{"formula": "Fe4Te3Se", "space_group": "Cmm2", "property": "refractive index and optical absorption", "method": {"name": "r²SCAN+rVV10 by independent particles, moved to HSE06's gap, without excitons, local fields, phonons or spin–orbit coupling", "program": "dft", "known_error": "We have no test on magnets, and in our tests on 54 other crystals with direct gaps over 1.2 eV, it missed the refractive index measured below the gap by 3% on average."}, "notes": ["HSE06 can open a false gap in a magnetic chalcogenide, pnictide or intermetallic compound of V, Cr, Fe, Co or Ni that is really a metal, or make a real gap far too wide: in one of our tests three times the measured one.", "The onsets share the error of HSE06's gap. In our tests on 44 magnetic insulators of 3d metals, HSE06 missed the measured gap, mostly an edge of absorption, by 0.7 eV on average, and was usually too wide.", "The remaining notes are on the crystal's structure and ground state.", "In square sheets of Fe in tetrahedra, r²SCAN gives moments that are too large, and often a gap. Real crystals with such sheets are mostly metals, with smaller moments or, as in FeSe and LiFeAs, no magnetic order.", "r²SCAN+rVV10 can choose the wrong magnetic order, or give one to a crystal that really has none."], "caution": "Some of these results are doubtful; see the notes after them.", "structure": {"cell": {"a": 5.472, "b": 5.824, "c": 12.073}, "sites": [["Fe", "4c", 0.25, 0.25, 0], ["Fe", "4c", 0.25, 0.25, 0.4825], ["Te", "2a", 0, 0, 0.1386], ["Te", "2a", 0, 0, 0.6215], ["Te", "2b", 0, 0.5, 0.861], ["Se", "2b", 0, 0.5, 0.3675]], "relaxed_in": "r²SCAN+rVV10", "starting_structure": "a calculated one from the Materials Project"}, "values": {"refractive_index_at_long_wavelengths": 3.22, "electronic_permittivity": 10.4, "refractive_index_at_589_nm": 4.2, "refractive_index_at_589_nm_by_polarisation": {"along a": 4.77, "along b": 4.55, "along c": 3.27}, "birefringence_at_long_wavelengths": 0.644, "birefringence_at_589_nm": 1.498, "abbe_number": null, "onset_of_direct_absorption_at_1_per_μm_eV": 1.61, "onset_above_band_gap_eV": 0.26, "onset_of_direct_absorption_at_10_per_μm_eV": 2.1, "direct_absorption_at_589_nm_per_μm": 10, "efficiency_of_an_ideal_solar_cell_0.5_μm_thick_by_direct_absorption_percent": 28.0}, "ground_state": {"method": "r²SCAN+rVV10", "program": "dft", "energy_above_hull_meV_per_atom": 1, "magnetic_order": "antiferromagnetic"}, "notes_on_the_results": {"notes": ["Every transition is moved up by 0.94 eV, which makes the least direct gap 1.37 eV, as in HSE06. The band gap in HSE06 is 1.35 eV, and without phonons nothing is absorbed between the two. The spectrum's run in the DFT code moved the transitions up by 0.68 eV, and our own script moved them from there to HSE06's direct gap, keeping their dipoles and finding the change in ε₁ by the Kramers–Kronig relation.", "The transition across r²SCAN+rVV10's least direct gap is weak: its Kane energy 2|p|²/m is 0.06 eV, as a mean over polarisations (0.17 along a, 0.00 along b and 0.00 along c). That is summed over the 2 transitions within about 0.03 eV of the lowest. The first transition at that point whose mean Kane energy is 1 eV or more lies 1.15 eV higher.", "Some polarisation reaches 1 per μm at 1.38 eV, and at 1.69 eV all of them do, a spread of 0.31 eV. By axis, it is first reached at 1.38 eV along a, 1.66 eV along b and 1.69 eV along c. In between, the strongest absorption falls back to 1.6 per μm, at 1.56 eV.", "Up to 8 eV, the mean ε₂, smoothed by 0.1 eV, has peaks of 15 at 2.6 eV and 7.1 at 6.9 eV.", "Light of 589 nm lies above the direct gap, so the index there is the real part of a complex one, which we haven't tested and which can change fast with the wavelength. The mean index rises by 0.2928 from 656 to 486 nm, for an Abbe number of 10.9, which doesn't count, since the crystal absorbs at or near those wavelengths.", "The mean indices, the absorption, its onsets and the efficiency are from n and k averaged over the three principal polarisations, whose permittivities are the eigenvalues of the complex tensor. The electronic permittivity is the mean of those eigenvalues in the static limit, and so needn't be the mean index squared. At 589 nm the three polarisations have indices of 3.27, 4.55 and 4.77, and coefficients 4πk/λ of 4.1, 23 and 3.4 per μm. Where the polarisations differ much, a real film or powder can be far from their mean, depending on its grains' size and orientation.", "Sunlight (AM1.5G) offers 34.8 mA/cm² above the band gap of 1.35 eV, of which a film 500 nm thick on a mirror, with no reflection at its front, absorbs 29.0. With only the radiative loss of a perfect absorber with that gap, a film's efficiency would be 28.0%. That is as uncertain as the absorption near the edge.", "The shift exceeds the gap that it corrects, so the strength of the absorption near the edge is uncertain. Where that absorption is strong, the index is uncertain too, even at long wavelengths. In a magnet one shift for all transitions is crude, and those within an ion's own shell, which colour many such crystals, are missing. Local fields would lower the index and the absorption most for light polarised perpendicular to its layers. In our tests on four layered semiconductors, that index less the one within the layers was 0.2 to 0.6 too high, so a large birefringence may be half the real one, and a small one many times too small or of the wrong sign. If p, d or f levels of Te form a band edge, spin–orbit coupling mixes them, which can brighten a weak or forbidden transition, though not one that parity forbids, and can shrink the spread between polarisations.", "The HSE06 gap to which the spectrum is moved is itself unsure. HSE06's band edges weren't sought beyond its k-mesh and the semilocal bands' valleys, so the gap may be narrower.", "The remaining notes are on the crystal's structure and ground state.", "The crystal's relaxation began in space group P4mm with 8 atoms in the primitive cell, and didn't keep that symmetry."]}, "run_times": {"this_property": ["HSE06 single point with band energies (16 atoms, 18 k-points, bands at 10 k-points, spin-polarised): 59 s on 16 vCPUs (AMD EPYC).", "PBEsol+U single point (16 atoms, 8 k-points, spin-polarised): 13 s on 4 vCPUs (Intel Xeon).", "PBEsol+U single point, 3 runs (16 atoms, 8 k-points, spin-polarised): 5 to 13 s each on 16 vCPUs (Intel Xeon), summing to 30 s.", "PBEsol+U search for the lowest filling of the orbitals (16 atoms, 8 k-points, spin-polarised, light settings): 2.7 min on 4 vCPUs (Intel Xeon).", "PBEsol+U single point, 2 runs (16 atoms, 8 k-points, spin-polarised): 98 s to 2.0 min each on 16 vCPUs (Intel Xeon).", "PBEsol+U single point, with its SCF unconverged (16 atoms, 8 k-points, spin-polarised): 64 s on 16 vCPUs (Intel Xeon).", "HSE06 single point with band energies, 2 runs (16 atoms, 18 k-points, spin-polarised): 30 min (bands at 1 k-point) and 37 min (bands at 10 k-points) on 16 vCPUs (Intel Xeon).", "r²SCAN+rVV10 single point with independent-particle optics (16 atoms, 100 k-points, 50-point k-mesh for the optics, 239 bands, k·p interpolation between the k-points, spin-polarised): 1.7 min on 16 vCPUs (Intel Xeon).", "r²SCAN+rVV10 single point with independent-particle optics (16 atoms, 100 k-points, 1 k-point for the optics, 61 empty bands, spin-polarised): 3.1 min on 16 vCPUs (Intel Xeon).", "Together these used 21 vCPU-hours.", "Of these, the runs added for an absorption spectrum (methods run: r²SCAN+rVV10) used 77 vCPU-minutes.", "A calculation may also rest on runs that weren't added for it."]}}